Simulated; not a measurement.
{"formula": "Zn3TeSe2", "space_group": "Cc", "property": "point defect", "of": {"defect": "N on Se's site", "site": ["Se", "4a", 0.39, 0.2541, 0.6326]}, "method": {"name": "HSE06 supercell at one k-point, with the atoms held where r²SCAN+rVV10 left them after a search in PBEsol, and corrected for its size", "program": "VASP 6.6.1, with our DFT code for the band gap and the permittivities, and pydefect 0.10.1 for the correction", "known_error": "Only two deep acceptors' levels were checked, which were 0.06 and 0.13 eV deeper than measured."}, "notes": ["Charges from +1 to −1 were calculated, in a supercell of 48 atoms whose images lie 10.8 Å apart. There, at one mean-value k-point, away from Γ, VASP relaxed eleven defect structures with PBEsol, and then, with r²SCAN+rVV10, the best at each charge that the defect held. A relaxation stops, often at its first step in the second functional, once it is predicted to gain under 4 meV more in the first or 8 meV in the second, and that gain is counted. One that runs out of steps may have up to 50 meV left. The size correction (after Kumagai and Oba) uses a static permittivity of 9.8. Of two sites it is on the one that is lowest at a charge of −1, by 0.01 eV in PBEsol. Its other charges were started only there, and on another site its levels may differ.", "Only the nearest neighbours are listed, so longer bonds may be left out.", "A shallow level's depth isn't the hybrid's own, since the model takes its mass and permittivity from the study in r²SCAN.", "The remaining notes are on the crystal's structure and ground state.", "The gap in r²SCAN+rVV10 is typically 20 to 30% too narrow, by our tests.", "With spin–orbit coupling a gap in r²SCAN+rVV10 is usually too narrow, so it needn't be nearer the real one than the gap without."], "caution": "Some of these results are doubtful; see the notes after them.", "values": {"host_band_gap_eV": 2.27, "stable_charges": [0, -1], "transition_levels": [{"charges": "0/-1", "above_valence_band_eV": 0.06, "below_conduction_band_eV": 2.21, "kind": "shallow acceptor"}]}, "structure": {"cell": {"a": 7.088, "b": 12.278, "c": 7.086, "beta": 109.43}, "sites": [["Zn", "4a", 0, 0.0824, 0], ["Zn", "4a", 0.0215, 0.2409, 0.5016], ["Zn", "4a", 0.0264, 0.4066, 0.0202], ["Te", "4a", 0.3911, 0.0853, 0.1315], ["Se", "4a", 0.39, 0.2541, 0.6326], ["Se", "4a", 0.3912, 0.4172, 0.1319]], "relaxed_in": "r²SCAN+rVV10", "starting_structure": "a calculated one from the Alexandria database"}, "ground_state": {"method": "r²SCAN+rVV10", "program": "our DFT code", "energy_above_hull_meV_per_atom": 14, "magnetic_order": "none"}, "notes_on_the_results": {"notes": ["VASP then ran HSE06 on two of the defect's structures and on the perfect cell, with the atoms held. Those are the states that were stable in r²SCAN or might become so, and the hybrid hasn't tested any other charge. The valence-band top is the perfect cell's highest level, moved by r²SCAN's step from its k-point to the true top, and the gap of 2.3 eV is HSE06's by our DFT code. These values leave out spin–orbit coupling, which narrows the ground state's gap by 0.16 eV.", "As the Fermi level rises through the gap, the defect's charge goes from 0 to −1. (0/−1) is shallow: no deeper state of its hole was found, and a hydrogen-like model with a calculated band mass of 0.41 free-electron masses binds it by roughly 0.058 eV. No positive state was found to be stable in the gap.", "Counting from the valence-band top, the study from r²SCAN+rVV10's energies, in the same gap, has (0/−1) shallow, about 0.058 eV from the valence-band top by a hydrogen-like model.", "At a charge of −1, it has 4 Zn at 1.97 Å, where Se had 4 Zn at 2.46 Å.", "In HSE06 some of the charge is in a band at a charge of 0, so that state is left out.", "These further numbers aren't settled. A state at a charge of 0 isn't counted, since some of the charge is in a band. If it is counted, then by HSE06's own states, at 0 and −1, (0/−1) lies 0.23 eV above the valence-band top. The energy of so spread a hole depends on the cell. At its one k-point, the perfect crystal's highest filled level lies 0.09 eV below the valence-band top, and the hole gains up to 0.11 eV by exchange with itself."]}, "run_times": {"this_property": ["Our DFT code, r²SCAN single point (12 atoms, 36 k-points): 19 s on 4 vCPUs (Intel Xeon Platinum 8259CL).", "Our DFT code, r²SCAN single point (12 atoms, 135 k-points): 13 s on 16 vCPUs (Intel Xeon).", "Our DFT code, r²SCAN single point with band energies (12 atoms, 36 k-points, bands at 64 k-points): 9 s on 16 vCPUs (AMD EPYC).", "Our DFT code, r²SCAN single point with band energies, 2 runs (12 atoms): 10 s (36 k-points, bands at 5 k-points) and 36 s (4×4×4 k-mesh, bands at 4 k-points) on 4 vCPUs.", "Our DFT code, HSE06 single point (12 atoms, 36 k-points): 76 s on 16 vCPUs (AMD EPYC).", "Our DFT code, r²SCAN DFPT Γ-point phonons, permittivity and Born charges with their ground state (12 atoms, 60 k-points, 6×6×6 k-mesh for the density and further k-points of its own for the field's response): 10 s on one H100 GPU.", "pydefect, finite-size charge corrections, 11 runs: 2 to 3 s each on 4 vCPUs, summing to 25 s.", "Its runs, timed or not, include those on the perfect crystal, and the semilocal search for the defect's structures."]}}